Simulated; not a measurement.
{"formula": "Sc5Rh4Si10", "space_group": "P4/mbm", "property": "surface energy and work function", "of": {"face": "(1 1 0)", "termination": "half a plane of Sc, with 2 Si at 0.32 Å beneath it as cut"}, "method": {"name": "r²SCAN on a slab", "program": "dft", "known_error": "In our r²SCAN tests, work functions were 0.2 eV too low on average and up to 0.7 (37 faces of 16 crystals), and five elements' mean surface energies within 21% of measurement; compounds' are untested."}, "notes": ["The surface stress is rough: in our test on one face of a metal, it went from 0.8 to 1.9 N/m with the mesh and the thickness.", "The cut leaves half of one plane on each side, and a face that ends in a whole plane can have very different values.", "The cut breaks 28.3 Sc–Si (2.77 to 3.20 Å), 5.7 Rh–Si (2.45 Å), 5.7 Sc–Rh (3.04 Å) and 2.8 Sc–Sc (3.70 Å) bonds per nm², for the two new faces together.", "The slab is bare and stoichiometric. A learned potential (PET-OMat) chose its cut and starting positions, from which r²SCAN relaxed it. A reconstruction may have been missed, and no other thickness was tried."], "caution": "Some of these results are doubtful; see the notes after them.", "structure": {"cell": {"a": 12.341, "c": 4.044}, "sites": [["Sc", "2a", 0, 0, 0], ["Sc", "4h", 0.1137, 0.6137, 0.5], ["Sc", "4h", 0.3256, 0.8256, 0.5], ["Rh", "8i", 0.0205, 0.2458, 0], ["Si", "4g", 0.4341, 0.9341, 0], ["Si", "8i", 0.1637, 0.7992, 0], ["Si", "8j", 0.0039, 0.1537, 0.5]], "relaxed_in": "r²SCAN", "starting_structure": "a calculated one from the Materials Project", "slab": {"atoms": 76, "thickness_A": 17.5, "surface_cell": {"a": 4.04, "b": 17.45, "gamma": 90.0}}}, "values": {"surface_energy_J_per_m2": 1.5, "work_function_eV": 3.79, "tensile_surface_stress_averaged_over_directions_N_per_m": 1.4, "outer_atoms_move_out_from_slab_middle_A": {"Sc": -0.24}}, "ground_state": {"method": "r²SCAN", "program": "dft", "energy_above_hull_meV_per_atom": 32, "magnetic_order": "none"}, "notes_on_the_results": {"notes": ["Relaxing moves Si atoms by up to 1.2 Å, so the values are of a face that has rearranged, and may no longer end as it was cut.", "Another cut of this face gives 1.64 J/m², as the mean of its two sides."]}, "run_times": {"this_property": ["The learned potential PET-OMat, first guess at the structure, which DFT may not use (38 atoms): 12 s on 4 vCPUs (AMD EPYC).", "The learned potential PET-OMat, screening and relaxations of candidate slabs, 4 runs: from 77 s (at most 112 atoms, 1 face) to 3.5 min (at most 200 atoms, 5 faces) on 16 vCPUs, summing to 9.2 min.", "r²SCAN relaxation in a fixed cell, 6 runs (cell with vacuum): from 54 s (38 atoms, 27 k-points, 8 steps) to 9.1 min (152 atoms, 9 k-points, 7 steps) on 16 vCPUs, summing to 22 min.", "r²SCAN single point, 10 runs: from 45 s (38 atoms, 448 k-points) to 5.0 min (152 atoms, 16 k-points, cell with vacuum) on 16 vCPUs (AMD EPYC), summing to 18 min.", "Together these used 13 vCPU-hours.", "These runs were for 6 cuts of its faces together."]}}